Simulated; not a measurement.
{"formula": "LaPS4", "space_group": "P2_1/m", "property": "effective masses", "method": {"name": "r²SCAN+rVV10 without spin–orbit coupling or phonons, as the bare bands' conductivity masses, averaged over each edge's carriers at 300 K", "program": "The DFT code and BoltzTraP2 26.3.1", "known_error": "In our tests against HSE06 with spin–orbit coupling, r²SCAN's mean masses were 8% off for the electrons of 12 semiconductors and 13% off for the holes of nine, which were mostly too light."}, "notes": ["A carrier's mass is the harmonic mean over directions.", "The distance to the next band is the least at one k-point, among the states within 0.1 eV of the edge.", "Coordinates of k are in the reciprocal axes of the conventional cell.", "The remaining notes are on the crystal's structure and ground state.", "The gap in r²SCAN+rVV10 is typically 20 to 30% too narrow, by our tests."], "caution": "The crystal's structure or ground state is in some doubt; see the notes after the results.", "structure": {"cell": {"a": 5.755, "b": 8.884, "c": 5.893, "beta": 100.14}, "sites": [["La", "2e", 0.1273, 0.25, 0.1904], ["P", "2e", 0.6116, 0.25, 0.6927], ["S", "2e", 0.2583, 0.25, 0.6953], ["S", "2e", 0.6497, 0.25, 0.3577], ["S", "4f", 0.2252, 0.5731, 0.1209]], "relaxed_in": "r²SCAN+rVV10", "starting_structure": "a calculated one from the Alexandria database"}, "values": {"electron_mass_mₑ": 0.7, "electron_masses_by_direction_mₑ": {"at 20° from the normal to the bc plane": 0.49, "along b": 0.83, "at 19° from [10−1]": 0.93}, "electron_density_of_states_mass_mₑ": 0.71, "effective_density_of_conduction_states_at_300_K_per_cm3": 1.5e+19, "conduction_bottom_at": "zone-boundary point k = (0.5, 0, −0.5)", "distance_to_the_next_conduction_band_eV": 0.82, "hole_mass_mₑ": 1.5, "hole_masses_by_direction_mₑ": {"at 17° from [10−1]": 0.95, "at 18° from [101]": 1.5, "along b": 3.1}, "hole_density_of_states_mass_mₑ": 2.2, "effective_density_of_valence_states_at_300_K_per_cm3": 8e+19, "valence_top_at": "near k = (0.53, 0, −0.44)", "distance_to_the_next_valence_band_eV": 0.0}, "ground_state": {"method": "r²SCAN+rVV10", "program": "dft", "energy_above_hull_meV_per_atom": 76, "magnetic_order": "none"}, "notes_on_the_results": {"notes": ["The remaining notes are on the crystal's structure and ground state.", "The crystal lies 76 meV per atom above another structure of this formula, one from the Materials Project in space group I4_1/acd."]}, "run_times": {"this_property": ["r²SCAN+rVV10 single point with band energies, 5 runs (12 atoms, 36 k-points): from 7 s (bands at 244 k-points) to 23 s (bands at 320 k-points) on 16 vCPUs (Intel Xeon), summing to 82 s.", "r²SCAN+rVV10 single point with band energies (12 atoms, 36 k-points, bands at 1 k-point): 6 s on 4 vCPUs (AMD EPYC).", "BoltzTraP2, band interpolation and Boltzmann transport (12 atoms, 4 bands, 504 irreducible k-points): 3 s on 4 vCPUs (AMD EPYC).", "Together these used 22 vCPU-minutes."]}}